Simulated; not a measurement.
{"formula": "LaBi3Ti3O12", "space_group": "Pc", "property": "dielectric response", "method": {"name": "r²SCAN perturbation theory, at 0 K", "program": "dft", "known_error": "In our tests of r²SCAN on salts of Pb or Bi, without spin–orbit coupling, the static permittivity was typically 17% from the measured one and up to 68% (12 crystals), and no electronic permittivity under 10 was compared with a measurement."}, "notes": ["r²SCAN can greatly overstate the polar distortion of a salt of Pb or Bi, and the frequencies and the static permittivity may then be well off.", "The indices and the reflectance, at normal incidence, hold well below the gap and above the vibrations, and the polarisability is by Clausius and Mossotti's relation. A single permittivity is a mean over directions, and the single index and the reflectance follow from the mean electronic permittivity. The principal indices are listed lowest first, and the birefringence is their spread.", "Tensors have x along a and y in the plane of a and b, and a Born tensor is that of the atom at its site's listed position, with a row for each direction of the field. An element's sites are numbered in the structure's order.", "The listed frequencies are harmonic, at Γ and transverse, with each degenerate set given once. Stability away from Γ wasn't calculated.", "The static permittivity is for a cell that keeps its shape, so it leaves out any part from a piezoelectric strain."], "structure": {"cell": {"a": 16.846, "b": 5.402, "c": 5.427, "beta": 98.96}, "sites": [["La", "2a", 0.0004, 0.2475, -0.0105], ["Bi", "2a", 0.2645, 0.2603, 0.1835], ["Bi", "2a", 0.5552, 0.2296, 0.3373], ["Bi", "2a", 0.7089, 0.2717, 0.917], ["Ti", "2a", 0.129, 0.2508, 0.5686], ["Ti", "2a", 0.388, 0.2464, 0.6951], ["Ti", "2a", 0.8743, 0.2514, 0.4296], ["O", "2a", 0.0153, 0.2063, 0.4981], ["O", "2a", 0.1158, 0.4556, 0.2483], ["O", "2a", 0.141, 0.0432, 0.8481], ["O", "2a", 0.2478, 0.319, 0.5858], ["O", "2a", 0.3533, 0.0283, 0.9398], ["O", "2a", 0.3766, 0.4522, 0.375], ["O", "2a", 0.4922, 0.1967, 0.7401], ["O", "2a", 0.6311, 0.4911, 0.6027], ["O", "2a", 0.6314, 0.0095, 0.1016], ["O", "2a", 0.7688, 0.3006, 0.3683], ["O", "2a", 0.8901, 0.0072, 0.178], ["O", "2a", 0.9074, 0.4961, 0.6953]], "relaxed_in": "r²SCAN", "starting_structure": "a calculated one from the Materials Project"}, "values": {"static_permittivity": 87.1, "electronic_permittivity": 5.99, "ionic_permittivity": 81.2, "refractive_index": 2.45, "principal_refractive_indices": [2.399, 2.453, 2.487], "birefringence": 0.088, "reflectance_below_the_gap": 0.176, "electronic_polarisability_Å3_per_formula_unit": 36.4, "static_permittivity_tensor": [[74.7, 0, -7.1], [0, 118, 0], [-7.1, 0, 68.3]], "electronic_permittivity_tensor": [[5.77, 0, -0.05], [0, 6.19, 0], [-0.05, 0, 6.01]], "born_charges_e": [{"site": "La", "mean": 4.35, "tensor": [[4.5, -0.18, 0.13], [-0.01, 4.41, 0.18], [0, 0.03, 4.16]]}, {"site": "Bi1", "mean": 4.77, "tensor": [[4.4, -0.4, -0.11], [-0.39, 5.02, 0.32], [0.13, 0.09, 4.87]]}, {"site": "Bi2", "mean": 4.65, "tensor": [[4.39, 0.72, -0.5], [0.42, 4.84, 0.2], [-0.18, 0.36, 4.73]]}, {"site": "Bi3", "mean": 4.66, "tensor": [[4.2, 0.81, 0.38], [0.5, 4.81, -0.1], [-0.02, -0.16, 4.97]]}, {"site": "Ti1", "mean": 6.16, "tensor": [[5.43, -0.01, 0.01], [0.24, 6.74, -0.42], [-0.34, 0.15, 6.3]]}, {"site": "Ti2", "mean": 5.44, "tensor": [[5.35, -0.34, -0.46], [-0.3, 5.8, -0.3], [-0.18, 0, 5.16]]}, {"site": "Ti3", "mean": 5.89, "tensor": [[5.83, -0.25, 0.19], [-0.46, 5.95, -0.08], [0.16, -0.14, 5.89]]}, {"site": "O1", "mean": -2.99, "tensor": [[-3.93, -0.34, -0.37], [-0.3, -2.62, -0.08], [-0.31, -0.09, -2.42]]}, {"site": "O2", "mean": -3.1, "tensor": [[-2.24, -0.23, 0.08], [-0.43, -3.83, 1.35], [0.13, 1.37, -3.23]]}, {"site": "O3", "mean": -3.24, "tensor": [[-2.04, -0.13, 0.06], [-0.06, -3.74, 1.68], [0.11, 1.66, -3.92]]}, {"site": "O4", "mean": -3.04, "tensor": [[-3.37, -0.33, 0.33], [-0.31, -2.88, -0.49], [0.19, -0.76, -2.87]]}, {"site": "O5", "mean": -3.06, "tensor": [[-2.14, -0.36, 0.69], [-0.46, -3.59, 0.7], [0.63, 0.7, -3.46]]}, {"site": "O6", "mean": -2.95, "tensor": [[-2.09, -0.9, -0.04], [-0.73, -3.73, 1.24], [-0.19, 1.21, -3.03]]}, {"site": "O7", "mean": -2.79, "tensor": [[-4.41, 0.92, 0.1], [0.88, -2.05, 0.29], [-0.11, 0.33, -1.93]]}, {"site": "O8", "mean": -2.86, "tensor": [[-2.58, -0.17, -0.11], [-0.34, -2.97, -0.28], [-0.08, 0.09, -3.03]]}, {"site": "O9", "mean": -2.85, "tensor": [[-2.67, -0.14, 0.25], [-0.44, -2.97, 0.08], [0.22, -0.21, -2.9]]}, {"site": "O10", "mean": -2.9, "tensor": [[-4.25, 0.96, -0.92], [0.95, -2.14, 0.02], [-0.62, -0.08, -2.31]]}, {"site": "O11", "mean": -3.12, "tensor": [[-2.13, 0.2, 0.23], [0.23, -3.66, -1.61], [0.32, -1.68, -3.58]]}, {"site": "O12", "mean": -3.01, "tensor": [[-2.25, 0.12, 0.07], [0.16, -3.39, -1.05], [0.11, -1.0, -3.41]]}], "infrared_active_frequencies_cm-1": [29, 34, 44, 49, 50, 62, 63, 68, 71, 75, 77, 79, 90, 97, 102, 107, 107, 110, 119, 122, 126, 133, 138, 140, 148, 151, 152, 154, 155, 165, 169, 173, 179, 186, 189, 192, 201, 205, 209, 213, 218, 226, 226, 231, 240, 243, 245, 250, 251, 257, 263, 266, 266, 268, 269, 289, 292, 299, 300, 309, 320, 325, 331, 333, 338, 340, 355, 370, 372, 376, 377, 377, 391, 392, 396, 411, 412, 413, 427, 433, 442, 445, 450, 466, 470, 474, 474, 482, 486, 504, 505, 511, 520, 523, 526, 528, 536, 538, 542, 552, 556, 576, 589, 649, 670, 674, 782, 798, 800, 808, 850], "permittivity_that_each_adds": [3.08, 5.9, 10.5, 4.1, 15.0, 0.03, 0.73, 0.02, 0.64, 0.74, 0.1, 0.19, 0.18, 0.63, 5.77, 0.33, 2.91, 0.07, 0.91, 3.44, 0.01, 0.97, 0.18, 0.72, 0.0, 0.13, 0.27, 0.05, 1.02, 0.07, 0.59, 0.27, 0.26, 0.13, 0.0, 2.46, 0.24, 0.12, 0.43, 0.25, 0.75, 1.76, 1.53, 0.01, 2.9, 0.5, 3.06, 1.02, 0.06, 0.02, 0.75, 0.02, 0.95, 0.03, 0.13, 0.11, 0.01, 0.1, 0.03, 0.03, 0.06, 0.06, 0.0, 0.01, 0.18, 0.06, 0.12, 0.01, 0.15, 0.0, 0.86, 0.85, 0.01, 0.01, 0.19, 0.01, 0.02, 0.0, 0.0, 0.0, 0.05, 0.0, 0.01, 0.03, 0.01, 0.0, 0.0, 0.13, 0.01, 0.0, 0.01, 0.01, 0.04, 0.09, 0.0, 0.01, 0.01, 0.17, 0.26, 0.11, 0.0, 0.02, 0.01, 0.11, 0.02, 0.01, 0.0, 0.1, 0.0, 0.0, 0.01], "other_optical_frequencies_cm-1": [], "highest_polar_longitudinal_frequency_cm-1": 859}, "measured": ["Measured on Bi3LaTi3O12 (phase not stated): static permittivity 186 (ceramic, at 100 kHz)."], "ground_state": {"method": "r²SCAN", "program": "dft", "energy_above_hull_meV_per_atom": 0, "magnetic_order": "none"}, "notes_on_the_results": {"notes": ["Of the 81.2 that the ions add to the mean permittivity, 15.0 comes from the vibration at 50 cm⁻¹ (kinetic energy 62% Bi and 24% O) and 10.5 from that at 44 cm⁻¹ (73% Bi and 22% O). The lowest vibration that adds 0.1 or more is at 29 cm⁻¹ (78% Bi), and adds 3.08. The polar vibrations' mean frequency, weighted by what each adds and taken over inverse squares, is 58 cm⁻¹.", "The lowest optical vibration's kinetic energy is 78% Bi, and the highest one's 74% O and 26% Ti.", "The remaining notes are on the crystal's structure and ground state.", "Without spin–orbit coupling, a wide gap in r²SCAN of an oxide of Bi is typically within about 10% of the measured edge of absorption."]}, "run_times": {"this_property": ["r²SCAN DFPT Γ-point phonons, permittivity and Born charges with their ground state (38 atoms, 40 k-points, further k-points of its own for the field's response): 4.7 min on 16 vCPUs (AMD EPYC).", "r²SCAN DFPT Γ-point phonons with their ground state (38 atoms, 120 k-points): 27 min on 16 vCPUs (AMD EPYC).", "Together these used 8.4 vCPU-hours."]}}